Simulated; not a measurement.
{"formula": "Hg3AsS4Br", "space_group": "P6_3mc", "property": "the gap and the moments in a hybrid functional", "method": {"name": "a hybrid functional, starting from the crystal as relaxed in r²SCAN", "program": "dft", "settings": {"hybrid": "r2SCAN0"}, "run_in": "r²SCAN0", "as_run": ["The DFT code calculated the crystal as relaxed in r²SCAN, with no atom moved, in r²SCAN0, which has 25% exact exchange at every range, with the rest of exchange and correlation from r²SCAN."], "in_general": "Bands and any moments are made self-consistent in the hybrid from the ground state's magnetic order, with atoms held and without spin–orbit coupling. The less a crystal screens, the more exact exchange it needs. In our tests against 125 nonmagnetic solids' measured gaps, HSE06 was mostly nearer where PBE0 gave under 5 eV, which averaged 0.5 too wide. PBE0 was nearer above. Beyond 6.5 eV both fell short. The DFT code gives the levels and the moments, and our own scripts find the band edges among them."}, "notes": ["The DFT code calculated the crystal as relaxed in r²SCAN, with no atom moved, in r²SCAN0, which has 25% exact exchange at every range, with the rest of exchange and correlation from r²SCAN."], "values": {"band_gap_by_r²SCAN0_in_eV": 3.23}, "structure": {"cell": {"a": 7.505, "c": 9.626}, "sites": [["Hg", "6c", 0.496, 0.504, 0], ["As", "2a", 0, 0, 0.0128], ["S", "2b", "1/3", "2/3", 0.1328], ["S", "6c", 0.1492, 0.8508, 0.3874], ["Br", "2b", "1/3", "2/3", 0.7174]], "relaxed_in": "r²SCAN", "starting_structure": "a measured one from the Crystallography Open Database"}, "notes_on_the_results": {"notes": ["Band gap (r²SCAN0): 3.23 eV, indirect, from a point near k = (0.28, 0.17, 0) to a point near k = (0, 0, 0.13). The least direct gap is 3.48 eV, at Γ. r²SCAN's own gap is 1.80 eV, and its least direct gap is 2.01 eV. Here k is in the reciprocal axes of the conventional cell."]}, "run_times": {"this_calculation": ["r²SCAN0 single point with band energies (18 atoms, 3×3×3 k-mesh, bands at 5 k-points): 2.5 min on 16 vCPUs (Intel Xeon)."]}}